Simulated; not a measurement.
{"defect": "O in place of N", "place": "3.5 Å into the GaN from interface 2, the N face, (000-1), of GaN under Al₂O₃", "stack": "Al₂O₃ on GaN(0001)", "series": ["O on the N site of GaN in a stack of Al₂O₃ on GaN(0001), by its depth at interface 2, the N face, (000-1), of GaN under Al₂O₃"], "model": "The clean cell has 285 atoms and is 11.5 × 11.5 Å in the plane. It repeats 13 Å of GaN and 11 Å of amorphous Al₂O₃, with no vacuum. The cell is a periodic stack of 13 Å of GaN(0001), at its own r²SCAN lattice in the plane, and 11 Å of amorphous Al₂O₃, of about 3.2 g/cm³. The channel's two faces have 14 Ga–O, 12 N–Al, 3 N–H and 1 Ga–H bonds. The film has just enough oxygen to close every shell. The learned potentials NEP89 and PET-MAD melted the film and cooled it over about 110 ps, with restraints that kept the faces' chosen bonds, the layers and a small dipole, and hindered its crystallising. It was chosen from several such quenches for a clean gap and a weak field in the channel, in r²SCAN. r²SCAN made and undid 24 defects in it, to let it settle, and relaxed its atoms and its period. A real interface has many local structures, and this is only one model. The disorder of so small a cell leaves a built-in field of about 0.9 V/nm in the film, in HSE06, which shifts its levels with depth. The Al₂O₃ has partly ordered, following the crystal, with its O in five planes, so it is no true glass, though its band edges are taken as the glass's.", "method": "Plane-wave PAW DFT in our DFT code, with waves that fade out about a cutoff of 510 eV and end at 561, the one k-point (¼, ¼, ¼) and 0.01 eV of Gaussian smearing. The meta-GGA r²SCAN and the screened hybrid HSE06 each relaxed all the atoms, at a fixed lattice. The learned potential PET-MAD, which knows no charge, relaxed 52 starts near this site and proposed 14 forms. Rough neutral single points, and then the relaxed states' orbitals, suggested which charges could be stable with the Fermi level between about -0.3 and 3.5 eV on HSE06's scale below. No charge past ±4 was tried, nor past ±2 in a cell that differs from the clean one only by an O atom or an added H. r²SCAN relaxed the likeliest forms, and some that were built by rule, with the charge +3, +1 or 0. In each charge that it held, it also relaxed any new form among the lowest two that another learned potential found from those forms and 32 or more distortions. That search had two rounds, whose starts and forms are counted together, repeats included. The second had more and other distortions, and handed up to twice as many forms to r²SCAN. HSE06 relaxed the lowest of them and further starts, with the charge +1, 0 or −1. Each charge's lowest state was then solved again, in every functional, with a free spin and a search for lower electronic states. A charge counts only if it stays at the defect. Its periodic images are removed by this study's own solution of Komsa and Pasquarello's model, with a Gaussian charge and a fitted dipole between layers of calculated permittivity, lined up at the far atoms. As a check, HSE06 relaxed each state again in a cell of twice the area, without that search. A layer's band edges are calculated apart, in the same functional on a k-mesh, and lined up by the potential at its inner atoms. They are the bulk material's, and lack a thin layer's confinement, though a monolayer's are those of the lone sheet. A crystal's have r²SCAN's shift from spin–orbit coupling, which nothing else has, and a glass's lie in the tails of its bands. No energy has vibrations or temperature.", "known_errors": "Against 10 measured levels of dangling bonds at Si and SiC under SiO₂, HSE06 was 0.58 eV off on average (28% of the gap). That failed our check, as it did no better between like cases than predicting no change. On Si its +1/0 levels were on average 0.31 eV too low (28%), and its 0/−1 levels 0.13 eV too high (12%). On SiC those of a C adatom over a second-layer C, which may not be the measured centre, were 2.01 eV too high (62%). On the hollow site, which was tried afterwards, its +1/0 level was 0.43 eV too low (13%), and its 0/−1 level 0.92 eV too high (28%). Against 46 measured levels of main-group defects in bulk crystals, placed in the middle of such stacks' channels, HSE06 gave a value for 43, and was 0.13 eV off on average (7% of the gap). That missed our marks, but beat predicting no change between like cases. Against 24 measured levels of transition metals placed likewise, HSE06 was 0.18 eV off on average (13% of the gap). That passed our check. Against 9 measured levels in insulators, which are less surely assigned, HSE06 gave a value for 7, and was 0.54 eV off on average (8% of the insulator's calculated gap), mostly too low. That missed our marks, but beat predicting no change between like cases. Against 36 measured valence offsets at insulators, HSE06 was 0.73 eV off on average (36% of their size), mostly too low. That missed our marks, but beat predicting no change between like cases. HSE06's isotropic hyperfine couplings were a median of 22% from 9 measured ones. That missed our marks, but beat predicting no change between like cases. This stack's HSE06 barrier for holes from GaN into amorphous Al₂O₃, at its (0001) face, is 0.65 eV (60%) under the median of 5 laboratories' measurements, which span 1.4 eV. This stack's HSE06 barrier for holes from GaN into amorphous Al₂O₃, at its (000-1) face, is 0.56 eV (28%) under one laboratory's measurement. This stack's HSE06 barrier for electrons from GaN into amorphous Al₂O₃, at its (0001) face, is 0.40 eV (18%) under one laboratory's measurement. A 4×4 k-mesh moved r²SCAN's formation energies of seven defects by up to 0.03 eV (about 1%) in a stack on Si that is 12 Å wide, and a Si vacancy's by 0.18 eV (about 5%) in one of 11 Å. The search for forms had one round unless the method says two, and it can miss a lower one, above all in a glass. After one round, a harder search put some charge over 0.1 eV lower in r²SCAN in 18 of 70 random defects, by 0.55 eV on average (19% of those formation energies) and up to 1.3. After two, a third round did so in 8 of 50 others, by 0.47 eV on average (23% of those formation energies) and up to 1.0. A state with fewer than two unpaired electrons had our DFT code's light search for lower electronic states, and its standard one lowered none of 180 such states. In 139 defects, VASP's r²SCAN levels on the same structures differed by 0.02 eV on average (0.8% of the first layer's HSE06 gap).", "notes": ["None of the other charges that were tried gave HSE06 a deep level in that range. This cell can't show a shallow level."], "conventions": "Edges, levels and orbitals count from each functional's own valence edge of GaN, where that layer comes nearest to the defect. A formation energy has the Fermi level there, and exchanges atoms with O₂ molecules and N₂ molecules. Atoms keep their numbers in the clean stack. The near atoms' places count from the defect's centre, with z across the layers. Each is at its periodic image nearest that, so a bond may cross the cell's edge. An IAO charge is an atom's charge in our DFT code's intrinsic atomic orbitals.", "the_site_in_the_clean_stack_in_HSE06": {"atoms": [{"atom": "N40", "bonds_angstrom": ["Ga 1.944", "Ga 1.949", "Ga 1.950", "Ga 2.001"], "bond_angles_degrees": [107.4, 108.7, 109.1, 109.1, 110.6, 111.9], "iao_charge": -0.85}]}, "band_edges_eV": {"HSE06": {"GaN": {"valence": 0.0, "conduction": 3.21}, "amorphous Al₂O₃": {"valence": -1.47, "conduction": 3.96}}, "HISS": {"GaN": {"valence": 0.0, "conduction": 4.06}, "amorphous Al₂O₃": {"valence": -1.73, "conduction": 4.78}}, "TASK": {"GaN": {"valence": 0.0, "conduction": 3.11}, "amorphous Al₂O₃": {"valence": -1.31, "conduction": 4.81}}, "r²SCAN": {"GaN": {"valence": 0.0, "conduction": 2.36}, "amorphous Al₂O₃": {"valence": -1.19, "conduction": 3.18}}, "G₀W₀ from HSE06, in the bulk crystal, on HSE06's scale, with no like correction to the defect's levels": {"known_error": "G₀W₀'s edges aren't shown to be better than the hybrids'. It has no vertex terms or vibrations, its gap of Si is 1.41 eV, or 26% over the 1.12 measured at room temperature, and a start from r²SCAN made seven crystals' gaps 6 to 15% narrower.", "GaN": {"valence": -0.8, "conduction": 3.11}}}, "lowest held charges as the Fermi level rises through the gap of GaN": {"HSE06": ["+1"], "HISS": ["+1"], "TASK": ["+1"], "r²SCAN": ["+1"]}, "charge_states": [{"charge": "+1", "formation_energy_eV": {"HSE06": -4.19, "HISS": -4.65, "r²SCAN": -3.65}, "in_HSE06": {"net_spin_moment_mu_B": 0, "atoms": [{"atom": "O286", "bonds_angstrom": {"Ga52": 2.007, "Ga55": 2.012, "Ga56": 2.013, "Ga25": 2.181}, "bond_angles_degrees": [107.3, 108.3, 109.8, 110.1, 110.2, 111.2], "iao_charge": -0.7}], "new_bonds_angstrom": {"Ga25–O286": 2.18, "Ga52–O286": 2.01, "Ga55–O286": 2.01, "Ga56–O286": 2.01}, "largest_move_of_a_host_atom_angstrom": {"within 5 Å": 0.14, "beyond": 0.07}, "included_correction_for_periodic_images_eV": 0.1, "near_atoms_angstrom": {"O286": [0.0, 0.0, 0.0], "Ga52": [-1.83, -0.53, 0.64], "Ga55": [1.38, -1.29, 0.69], "Ga56": [0.46, 1.84, 0.67], "Ga25": [-0.06, 0.01, -2.18], "N67": [-1.75, -0.5, 2.57], "N39": [0.88, -3.02, 0.06], "N41": [-0.87, 3.05, 0.02], "N35": [-2.2, -2.28, -0.05], "N44": [2.21, 2.28, 0.03], "N36": [-3.08, 0.77, 0.0], "N71": [0.45, 1.78, 2.59], "N10": [1.34, -1.27, -2.59], "N43": [3.09, -0.75, 0.0], "N70": [1.34, -1.25, 2.61], "N11": [0.46, 1.77, -2.65], "Ga85": [0.01, 0.01, 3.25]}}, "change of HSE06's formation energy in a cell of twice the area, eV": 0.01}], "to_add_to_HSE06's_formation_energies_eV": {"with N from GaN that is in equilibrium with the element Ga": -1.12, "with O from amorphous Al₂O₃ that is in equilibrium with the element Al": 5.0}, "HSE06's levels beyond that range, without the electronic search, eV": {"+1/−1": 3.84}, "charges_tried_and_not_held": {"HSE06": {"0": "an electron lay in the stack's own empty states, wholly or in part"}, "r²SCAN": {"+3": "a hole lay in the stack's own filled states, wholly or in part", "0": "an electron lay in the stack's own empty states, wholly or in part"}}, "agreement_of_the_functionals": {"formation_energies_of_one_sign": "1 of 1"}, "run_times": ["r²SCAN relaxation in our DFT code, 8 runs (285 atoms): 92 to 361 s each on 16 vCPUs (AMD EPYC, Intel Xeon).", "search of the defect's forms with the learned potential PET-MAD, 2 runs (285 atoms): 187 to 318 s each on 16 vCPUs (AMD EPYC).", "r²SCAN single point with a search for lower states in our DFT code, 2 runs (285 atoms): 141 to 240 s each on 16 vCPUs (AMD EPYC, Intel Xeon 6975P-C).", "r²SCAN rough single points on the proposed forms in our DFT code, 2 runs (285 atoms): 182 to 358 s each on 16 vCPUs (Intel Xeon).", "relaxations with a learned potential, and not DFT, 2 runs (285 atoms): 8 to 9 s each on one shared H100.", "HSE06 relaxation in our DFT code, 4 runs (285 atoms): 342 to 1,341 s each on 16 vCPUs (AMD EPYC, Intel Xeon, Intel Xeon 6975P-C).", "HSE06 single point with a search for lower states in our DFT code, 2 runs (285 atoms): 611 to 2,474 s each on 32 vCPUs (AMD EPYC, Intel Xeon).", "HSE06 relaxation in our DFT code (285 atoms): 794 s on 32 vCPUs (Intel Xeon).", "HISS single point with a search for lower states in our DFT code, 2 runs (285 atoms): 607 to 1,251 s each on 32 vCPUs (AMD EPYC).", "TASK single point with a search for lower states in our DFT code, 2 runs (285 atoms): 132 to 434 s each on 16 vCPUs (AMD EPYC, Intel Xeon).", "HSE06 relaxation in our DFT code (570 atoms): 684 s on 60 vCPUs (Intel Xeon).", "HSE06 relaxation in our DFT code (570 atoms): 41 s on one H100."]}